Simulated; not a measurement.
{"formula": "LiCoGa5", "space_group": "P4/mmm", "property": "orbital make-up of the electronic states", "method": {"name": "r²SCAN, with Löwdin's projections of the states", "program": "our DFT code", "known_error": "In our tests on 61 crystals, our DFT code and VASP agreed within 0.05 eV on a centre and 1 point on a share nine times in ten, but another choice of orbitals often changes a share by 10 to 60% of itself, and typically moves a centre by 0.1 eV, or by 0.3 for an early metal's d and 0.7 for a metal's p."}, "notes": ["Our DFT code projects the states on free atoms' orbitals, made orthogonal by Löwdin's method, and our own script averages over energy, so counts and shares are approximate.", "A shell's centre is the mean energy of the middle 80% of its filled states, over all its element's atoms, and its marks are the means around their 10% and 90% points. Its count includes its share of the bonds, so a formally empty shell has one too.", "Energies are from the Fermi level, and states are counted down to −12 eV, or −17 for Ga 4s and Ga 4p. A shell may have gaps between its marks, so its centre is a mean and needn't be a level. Weight in a distant band can pull a mark far out, and the centre too.", "Densities of states are of both spins, and are converged to about 5%, except beside narrow peaks and in dips. Those at the Fermi level are averaged over about 0.1 eV, so beside a steep edge they take in its tail.", "The rest of the states lies in shells that aren't named, such as most elements' outer s, or in no orbital, as between the atoms. Most metals' empty p shells aren't projected on, so their neighbours' counts and shares take in part of that weight.", "The remaining notes are on the crystal's structure and ground state.", "r²SCAN puts the magnetic metals Cr, Fe and Co too low in energy beside many of their compounds, so one that has been made can seem unstable, most of all where that element is among its competing phases."], "values": {"filled_shells": {"Co 3d": {"electrons_per_atom": 8.0, "centre_eV": -1.74, "lower_mark_eV": -3.4, "upper_mark_eV": -0.7}, "Ga 4s": {"electrons_per_atom": 1.1, "centre_eV": -6.54, "lower_mark_eV": -10.2, "upper_mark_eV": -2.2}, "Ga 4p": {"electrons_per_atom": 2.1, "centre_eV": -3.99, "lower_mark_eV": -8.9, "upper_mark_eV": -0.8}}, "states_at_the_fermi_level_per_eV_per_atom": 0.34, "mean_states_per_eV_per_atom_in_ranges_from_the_fermi_level": {"−1.5 to 0 eV": 0.58, "−0.3 to 0 eV": 0.31, "0 to 0.3 eV": 0.32, "0 to 1.5 eV": 0.31}, "shares_at_the_fermi_level_percent": {"Ga 4p": 52, "Co 3d": 31, "Ga 4s": 13, "the rest": 3}, "states_at_the_fermi_level_per_eV_per_atom_of_its_element": {"Co 3d": 0.74, "Ga 4s": 0.062, "Ga 4p": 0.25}}, "structure": {"cell": {"a": 4.097, "c": 6.302}, "sites": [["Li", "1a", 0, 0, 0], ["Co", "1b", 0, 0, 0.5], ["Ga", "1c", 0.5, 0.5, 0], ["Ga", "4i", 0, 0.5, 0.2931]], "relaxed_in": "r²SCAN", "starting_structure": "a calculated one from the Alexandria database"}, "ground_state": {"method": "r²SCAN", "program": "our DFT code", "energy_above_hull_meV_per_atom": 36, "magnetic_order": "none"}, "notes_on_the_results": {"notes": ["Within 1.5 eV of the Fermi level the density of states, per eV and atom and averaged over about 0.1 eV, is highest (0.94) at −1.25 eV. Within 1.5 eV of the Fermi level it is lowest (0.28) at +1.05 eV."]}, "run_times": {"this_property": ["Our DFT code, r²SCAN single point with density of states (7 atoms, 486 k-points, 2,816-point k-mesh for the density of states): 43 s on 4 vCPUs (Intel Xeon)."]}}